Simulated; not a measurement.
{"formula": "Ba2MgUO6", "space_group": "Fm-3m", "property": "electronic permittivity and Born charges", "method": {"name": "HSE06 perturbation theory, with the ions held, on the structure from r²SCAN", "program": "dft", "known_error": "In our tests of HSE06 on 19 crystals without moments, the electronic permittivity was typically 2% from the measured one, and at worst 35% too low, but no tested crystal had Pa or a heavier actinide."}, "notes": ["The indices and the reflectance, at normal incidence, hold well below the gap and above the vibrations, and the polarisability is by Clausius and Mossotti's relation.", "Tensors have x along a and y in the plane of a and b, and a Born tensor is that of the atom at its site's listed position, with a row for each direction of the field.", "The structure's stability wasn't tested in HSE06.", "The values leave out spin–orbit coupling.", "The remaining notes are on the crystal's structure and ground state.", "Where empty 5f levels set the gap, that in r²SCAN can be far narrower than a hybrid functional's, and we haven't tested it against measurement.", "With spin–orbit coupling a gap in r²SCAN is usually too narrow, so it needn't be nearer the real one than the gap without."], "structure": {"cell": {"a": 8.391}, "sites": [["Ba", "8c", 0.25, 0.25, 0.25], ["Mg", "4a", 0, 0, 0], ["U", "4b", 0.5, 0.5, 0.5], ["O", "24e", 0.2518, 0, 0]], "relaxed_in": "r²SCAN", "starting_structure": "a calculated one from the Materials Project"}, "values": {"electronic_permittivity": 3.86, "refractive_index": 1.96, "principal_refractive_indices": [1.964, 1.964, 1.964], "birefringence": 0.0, "reflectance_below_the_gap": 0.106, "electronic_polarisability_Å3_per_formula_unit": 17.2, "electronic_permittivity_tensor": [[3.86, 0, 0], [0, 3.86, 0], [0, 0, 3.86]], "born_charges_e": [{"site": "Ba", "mean": 2.73}, {"site": "Mg", "mean": 2.82}, {"site": "U", "mean": 5.21}, {"site": "O", "mean": -2.25, "tensor": [[-3.38, 0, 0], [0, -1.68, 0], [0, 0, -1.68]]}]}, "ground_state": {"method": "r²SCAN", "program": "dft", "energy_above_hull_meV_per_atom": 0, "magnetic_order": "none"}, "run_times": {"this_property": ["HSE06 single point (10 atoms, 3×3×3 k-mesh): 14 s on 16 vCPUs (AMD EPYC).", "HSE06 DFPT permittivity and Born charges with their ground state (10 atoms, 3×3×3 k-mesh, 4×4×4 k-mesh for the field's response in a reduced basis, 8×8×8 k-mesh for the sum of the electric susceptibility, 2×2×2 k-mesh for the exact exchange in that response): 3.4 min on 16 vCPUs (AMD EPYC).", "Together these used 58 vCPU-minutes."]}}